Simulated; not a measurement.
{"formula": "CaPbCdCl6", "space_group": "P-31c", "property": "effective masses", "method": {"name": "r²SCAN+rVV10 without spin–orbit coupling or phonons, as the bare bands' conductivity masses, averaged over each edge's carriers at 300 K", "program": "The DFT code and BoltzTraP2 26.3.1", "known_error": "Without spin–orbit coupling, masses in compounds of Tl, Pb, Bi, Po or At can be far off, and in our tests on two lead chalcogenides were about four times the measured ones or more."}, "notes": ["A carrier's mass is the harmonic mean over directions.", "The distance to the next band is the least at one k-point, among the states within 0.1 eV of the edge.", "Spin–orbit coupling on its heavy atoms can change the masses markedly.", "Coordinates of k are in the reciprocal axes of the conventional cell.", "The remaining notes are on the crystal's structure and ground state.", "Without spin–orbit coupling, the gap in r²SCAN+rVV10 of a halide of Tl or Pb is typically about 10% too narrow.", "With spin–orbit coupling a gap in r²SCAN+rVV10 is usually too narrow, so it needn't be nearer the real one than the gap without."], "structure": {"cell": {"a": 6.851, "c": 12.317}, "sites": [["Ca", "2c", "1/3", "2/3", 0.25], ["Pb", "2b", 0, 0, 0], ["Cd", "2d", "2/3", "1/3", 0.25], ["Cl", "12i", 0.0106, 0.3585, 0.6287]], "relaxed_in": "r²SCAN+rVV10", "starting_structure": "a calculated one from the Alexandria database"}, "values": {"electron_mass_mₑ": 0.87, "electron_masses_by_direction_mₑ": {"in the ab plane": 0.96, "along c": 0.74}, "electron_density_of_states_mass_mₑ": 1.7, "effective_density_of_conduction_states_at_300_K_per_cm3": 5.8e+19, "conduction_bottom_at": "M", "distance_to_the_next_conduction_band_eV": 0.49, "hole_mass_mₑ": 1.4, "hole_masses_by_direction_mₑ": {"in the ab plane": 1.7, "along c": 1.1}, "hole_density_of_states_mass_mₑ": 2.2, "effective_density_of_valence_states_at_300_K_per_cm3": 8.4e+19, "valence_top_at": "near k = (0.33, 0.33, 0.42)", "distance_to_the_next_valence_band_eV": 0.34}, "ground_state": {"method": "r²SCAN+rVV10", "program": "dft", "energy_above_hull_meV_per_atom": 34, "magnetic_order": "none"}, "run_times": {"this_property": ["r²SCAN+rVV10 single point with band energies, 5 runs (18 atoms, 32 k-points): from 27 s (bands at 230 k-points) to 40 s (bands at 320 k-points) on 16 vCPUs (Intel Xeon), summing to 2.8 min.", "r²SCAN+rVV10 single point with band energies (18 atoms, 32 k-points, bands at 1 k-point): 19 s on 4 vCPUs (Intel Xeon).", "BoltzTraP2, band interpolation and Boltzmann transport (18 atoms, 4 bands, 361 irreducible k-points): 4 s on 4 vCPUs (AMD EPYC).", "Together these used 46 vCPU-minutes."]}}